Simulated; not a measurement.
{"formula": "LaSbF8", "space_group": "P2_1/m", "property": "spin–orbit splittings at the band edges", "method": {"name": "r²SCAN with spin–orbit coupling", "program": "dft", "known_error": "In our tests on 11 semiconductors with no atom heavier than tellurium, r²SCAN's split-off energies were typically 5% under the measured ones (in Carrier and Wei, arXiv:cond-mat/0403409), while its gaps are usually too narrow, and its spin splittings have had only one test against measurement (Sakano et al., arXiv:1205.3005)."}, "notes": ["The bands, and so the gap, were made self-consistent with spin–orbit coupling, with no atom moved.", "The crystal has an inversion, which with time reversal keeps every level twofold, so no band's spins are split.", "The remaining notes are on the crystal's structure and ground state.", "The gap of a halide in r²SCAN is typically 25 to 35% too narrow, by our tests."], "structure": {"cell": {"a": 6.434, "b": 6.782, "c": 7.307, "beta": 105.86}, "sites": [["La", "2e", 0.0855, 0.25, 0.415], ["Sb", "2e", 0.6945, 0.25, 0.8082], ["F", "2e", 0.4591, 0.25, 0.9086], ["F", "2e", 0.5089, 0.25, 0.5567], ["F", "2e", 0.8826, 0.25, 0.0611], ["F", "2e", 0.9497, 0.25, 0.7239], ["F", "4f", 0.1967, 0.5255, 0.6045], ["F", "4f", 0.2839, 0.0296, 0.2035]], "relaxed_in": "r²SCAN", "starting_structure": "a guess, made by putting other elements into another crystal's structure, and relaxing or resizing it with learned potentials"}, "values": {"r²SCAN_gap_without_the_coupling_eV": 5.07, "r²SCAN_gap_with_the_coupling_eV": 5.07, "valence_top_at": "Γ", "conduction_bottom_at": "Γ", "valence_spin_splitting_meV": 0, "valence_spin_splitting_coefficient_α_eV_Å": 0, "conduction_spin_splitting_meV": 0, "conduction_spin_splitting_coefficient_α_eV_Å": 0}, "ground_state": {"method": "r²SCAN", "program": "dft", "energy_above_hull_meV_per_atom": 0, "magnetic_order": "none"}, "notes_on_the_results": {"notes": ["Without the coupling, neither edge is a threefold level that lies clear of the other bands, so no split-off energy is given."]}, "run_times": {"this_property": ["r²SCAN+SOC single point with band energies (20 atoms, 36 k-points, with a search for the band edges over many further k-points): 19 s on 16 vCPUs (AMD EPYC)."]}}